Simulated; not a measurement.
{"formula": "SrTi2F10", "space_group": "C2/c", "property": "band gap under pressure", "method": {"name": "r²SCAN, from cells of slightly less and more volume with the shape and atoms relaxed, at 0 K", "program": "dft", "known_error": "In our tests of r²SCAN on nine mostly stiff crystals without moments, the gap's dE/d ln V was on average 1.0 eV from the measured one and its dE/dP 7 meV per GPa, though a soft crystal's error per GPa can be many times that."}, "notes": ["The remaining notes are on the crystal's structure and ground state.", "The gap of a halide in r²SCAN is typically 25 to 35% too narrow, by our tests."], "structure": {"cell": {"a": 5.72, "b": 14.592, "c": 8.345, "beta": 106.57}, "sites": [["Sr", "4e", 0, 0.0758, 0.25], ["Ti", "8f", 0.1912, 0.3472, 0.0965], ["F", "4e", 0, 0.3029, 0.25], ["F", "4e", 0, 0.8039, 0.25], ["F", "8f", 0.1021, 0.3632, 0.5592], ["F", "8f", 0.1487, 0.2088, 0.0736], ["F", "8f", 0.1808, 0.057, 1.0025], ["F", "8f", 0.2281, 0.44, 0.2503]], "relaxed_in": "r²SCAN", "starting_structure": "a guess, made by putting other elements into a known structure and scaling its cell"}, "values": {"gap_slope_with_pressure_meV_per_GPa": 43.2, "gap_slope_with_log_volume_eV": -2.35, "least_direct_gap_slope_with_log_volume_eV": -2.55, "hydrostatic_bulk_modulus_GPa": 54.4}, "ground_state": {"method": "r²SCAN", "program": "dft", "energy_above_hull_meV_per_atom": 20, "band_gap_eV": 4.46, "magnetic_order": "none"}, "notes_on_the_results": {"notes": ["With 2% less and more volume (steps of 0.02 in ln V), and the shape and atoms relaxed, the pressure changes by +1.15 and −1.02 GPa, which is a bulk modulus of 54.4 GPa. Each 1% of volume changes a by 0.29%, b by 0.43% and c by 0.25%, and the angles too.", "The r²SCAN gap changes by +49 meV when squeezed and by −45 meV when stretched, so dE/d ln V is −2.35 eV and dE/dP is 43.2 meV per GPa.", "The least direct gap changes by +52 meV when squeezed and by −50 meV when stretched, so its dE/d ln V is −2.55 eV and its dE/dP is 46.9 meV per GPa."]}, "run_times": {"this_property": ["r²SCAN relaxation in a fixed cell, 9 runs (26 atoms, 144 k-points): from 25 s (4 steps) to 37 s (6 steps) on 16 vCPUs, summing to 4.7 min.", "r²SCAN single point with band energies, 3 runs (26 atoms, bands at 45 k-points): from 6 s (36 k-points) to 14 s (40 k-points) on 16 vCPUs (AMD EPYC), summing to 32 s.", "Together these used 84 vCPU-minutes."]}}